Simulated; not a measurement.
{"formula": "RbLi3Zn4F12", "space_group": "Im-3", "property": "spin–orbit splittings at the band edges", "method": {"name": "r²SCAN with spin–orbit coupling", "program": "dft", "known_error": "In our tests on 11 semiconductors with no atom heavier than tellurium, r²SCAN's split-off energies were typically 5% under the measured ones (in Carrier and Wei, arXiv:cond-mat/0403409), while its gaps are usually too narrow, and its spin splittings have had only one test against measurement (Sakano et al., arXiv:1205.3005)."}, "notes": ["The bands, and so the gap, were made self-consistent with spin–orbit coupling, with no atom moved.", "The crystal has an inversion, which with time reversal keeps every level twofold, so no band's spins are split.", "The remaining notes are on the crystal's structure and ground state.", "The gap of a halide in r²SCAN is typically 25 to 35% too narrow, by our tests."], "values": {"r²SCAN_gap_without_the_coupling_eV": 4.97, "r²SCAN_gap_with_the_coupling_eV": 4.97, "valence_top_at": "H", "conduction_bottom_at": "Γ", "valence_spin_splitting_meV": 0, "valence_spin_splitting_coefficient_α_eV_Å": 0, "conduction_spin_splitting_meV": 0, "conduction_spin_splitting_coefficient_α_eV_Å": 0}, "structure": {"cell": {"a": 7.642}, "sites": [["Rb", "2a", 0, 0, 0], ["Li", "6b", 0, 0.5, 0.5], ["Zn", "8c", 0.25, 0.25, 0.25], ["F", "24g", 0, 0.1822, 0.3152]], "relaxed_in": "r²SCAN", "starting_structure": "a calculated one from the Alexandria database"}, "ground_state": {"method": "r²SCAN", "program": "dft", "energy_above_hull_meV_per_atom": 44, "magnetic_order": "none"}, "notes_on_the_results": {"notes": ["Without the coupling, neither edge is a threefold level that lies clear of the other bands, so no split-off energy is given."]}, "run_times": {"this_property": ["r²SCAN+SOC single point with band energies (20 atoms, 4×4×4 k-mesh, with a search for the band edges over many further k-points): 13 s on 16 vCPUs (Intel Xeon)."]}}